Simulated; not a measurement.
{"formula": "CuHg2AlSe4", "space_group": "I-4", "property": "point defect", "of": {"defect": "Mg on Al's site"}, "method": {"name": "r²SCAN+rVV10 supercell at one k-point, searched from several starting structures in PBEsol, corrected for its size, and set against HSE06's band edges", "program": "VASP 6.6.1, with our DFT code for the band edges and the permittivity, and pydefect 0.10.1 for the correction", "known_error": "Twenty-four acceptors' levels were 0.26 eV from measured ones on average, and mostly too deep; formation energies were 0.5 eV off for Schottky and Frenkel pairs, nearly all in halides, and a like calculation of neutral oxygen vacancies was 0.8 eV off."}, "notes": ["Charges from +1 to −1 were calculated, in a supercell of 48 atoms whose images lie 10.9 Å apart. There, at one mean-value k-point, away from Γ, VASP relaxed eight defect structures with PBEsol, and then, with r²SCAN+rVV10, the best at each charge that the defect held. A relaxation stops, often at its first step in the second functional, once it is predicted to gain under 4 meV more in the first or 8 meV in the second, and that gain is counted. One that runs out of steps may have up to 50 meV left. The size correction (after Kumagai and Oba) uses a static permittivity of 16.1 to 18.8 by axis, from our DFT code's perturbation theory with r²SCAN. That functional gives this crystal a direct gap of only 0.18 eV, so the permittivity is a rough one, from a coarse k-mesh that avoids the points of high symmetry.", "Only the nearest neighbours are listed, so longer bonds may be left out.", "The remaining notes are on the crystal's structure and ground state.", "r²SCAN+rVV10 puts Cu's and Ag's filled d levels too high, so such a compound's gap is typically 0.6 to 1.1 eV too narrow, and can close."], "structure": {"cell": {"a": 5.887, "c": 11.466}, "sites": [["Cu", "2a", 0, 0, 0], ["Hg", "2b", 0, 0, 0.5], ["Hg", "2c", 0, 0.5, 0.25], ["Al", "2d", 0, 0.5, 0.75], ["Se", "8g", 0.21, 0.2506, 0.8758]], "relaxed_in": "r²SCAN+rVV10", "starting_structure": "a calculated one from the Alexandria database"}, "values": {"host_band_gap_eV": 0.87, "stable_charges": [0, -1], "transition_levels": [{"charges": "0/-1", "above_valence_band_eV": 0.02, "below_conduction_band_eV": 0.85, "kind": "shallow acceptor"}], "formation_energy_with_fermi_level_at_valence_band_top_eV": {"0": 1.0, "-1": 1.02}, "formation_energy_with_fermi_level_in_mid_gap_eV": 0.58, "growth_for_these_energies": {"favours_the_defect": "most", "chemical_potentials_from_elements_at_0_K_eV": {"Mg": -2.69, "Al": -2.3}, "in_equilibrium_with": ["the phases into which the crystal would decompose, in its place", "solid CuAlSe₂ from the Materials Project", "solid MgSe from the Materials Project", "solid Cu₂AlSe₃ from OQMD"]}}, "ground_state": {"method": "r²SCAN+rVV10", "program": "our DFT code", "energy_above_hull_meV_per_atom": 7, "magnetic_order": "none"}, "notes_on_the_results": {"notes": ["Aligned by the mean electrostatic potential, HSE06's valence-band top lies 0.49 eV below r²SCAN+rVV10's, and its conduction-band bottom 0.23 eV above r²SCAN+rVV10's, whose gap is 0.16 eV with the supercell's settings. These values leave out spin–orbit coupling, which narrows the ground state's gap by 0.05 eV. Unless it is said below, a deep level stays put while those edges move, so its depth changes by that edge's shift.", "The level (0/−1) is shallow: no deeper state of its hole was found by a search that began in PBEsol, and a hydrogen-like model with a calculated band mass of 0.49 free-electron masses binds it by roughly 0.023 eV.", "At a charge of −1, it has 4 Se at 2.51 Å, where Al had 4 Se at 2.40 Å.", "These energies put the crystal 7 meV per atom above its competing phases of other formulas, which is within the functional's error, so it is taken as level with them, which narrows the chemical potentials' range or fixes them."]}, "run_times": {"this_property": ["Our DFT code, r²SCAN single point, 2 runs (8 atoms): 8 s (4×4×4 k-mesh) and 17 s (200 k-points) on 4 vCPUs (AMD EPYC).", "Our DFT code, r²SCAN single point with band energies, 4 runs (8 atoms): from 13 s (128 k-points, bands at 3 k-points) to 29 s (128 k-points, bands at 97 k-points) on 4 vCPUs (AMD EPYC), summing to 69 s.", "Our DFT code, HSE06 single point with band energies, 2 runs (8 atoms, 75 k-points): 59 s (bands at 1 k-point) and 81 s (bands at 3 k-points) on 16 vCPUs (AMD EPYC).", "Our DFT code, HSE06 single point (8 atoms, 75 k-points): 58 s on 16 vCPUs (AMD EPYC).", "Our DFT code, r²SCAN DFPT permittivity and Born charges with their ground state (8 atoms, 4×4×4 k-mesh): 3.1 min on 16 vCPUs (AMD EPYC).", "Our DFT code, r²SCAN DFPT Γ-point phonons with their ground state (8 atoms, 4×4×4 k-mesh): 12 min on 16 vCPUs (AMD EPYC).", "pydefect, finite-size charge corrections, 7 runs: 2 s each on 4 vCPUs (Intel Xeon), summing to 14 s.", "Its runs, timed or not, include those on the perfect crystal, and any on an element, but not those behind its hull of competing phases."]}}